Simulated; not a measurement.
{"series": "A free film of a compound in the phase polar orthorhombic (Pca2₁) with (110) faces, 8 layers of cations thick, at -3% biaxial strain, bare", "what_changes": "the compound", "about": "These values are gathered from the members' own records, and the series may have further members that aren't given here. A pair of members is compared in the methods that have both. The methods disagree on it if two put it in opposite orders, each by more than any stated margin, and it's otherwise too close to tell if one is within that margin. Signs are counted likewise. A percentage is null where the mean size is within the margin. Agreement between methods doesn't show that they're right.", "quantities": [{"quantity": "the mean surface energy of its two faces, in J/m²", "methods_and_checks": ["Single points, in VASP unless another code is named, on r²SCAN+rVV10 structures that the learned potential PET-MAD searched, at 0 K with static nuclei. One-shot HSE06 is HSE06's energy and levels on r²SCAN+rVV10's orbitals, without self-consistency. r²SCAN+rVV10's bare surface energies, as means over Wulff shapes, against 17 measured on oxides, nearly all by calorimetry on powders: 28% off on average (our mark is 25%), and 7 are too large in size; the changes between them are 79% off (mark 50%), and 37 of 49 go the right way. This missed our marks. The measurements disagree too: monoclinic ZrO2 has 3.45 J/m² by its heat of solution (Radha et al., 2009), and 1.93 by that of adsorbing water (Drazin and Castro, 2015). r²SCAN+rVV10's shifts of the outer atoms, against 18 from diffraction on TiO2, Al2O3, MgO and ZnO: 64% off on average (our mark is 40%), and 12 are too large in size; 16 of 18 have the right sign. This missed our marks. A search with twice the effort, from another seed, found a lower form, by over 0.02 J/m², in 0 of 40 bare films that keep their phase. The largest gain was 0.00 J/m², or 0% of their mean surface energy. The records give the forms so found, but a film with no such start may have missed as much."], "members": [{"member": "HfO2", "note": "A film that we count as having left this phase is 0.05 J/m² lower in r²SCAN+rVV10. It lies on another cut of the crystal than the one that breaks the fewest bonds, on which it ended higher or left its phase. Like films may lie on either cut, and a difference between them can be mainly due to that.", "r²SCAN+rVV10": 2.138, "r²SCAN": 1.856, "PBEsol": 1.745, "LDA": 2.031, "one-shot HSE06": 1.71, "HSE06": 1.703}, {"member": "ZrO2", "note": "A film that we count as having left this phase is 0.06 J/m² lower in r²SCAN+rVV10. It lies on another cut of the crystal than the one that breaks the fewest bonds, on which it ended higher or left its phase. Like films may lie on either cut, and a difference between them can be mainly due to that.", "r²SCAN+rVV10": 1.931, "r²SCAN": 1.673, "PBEsol": 1.6, "LDA": 1.883, "one-shot HSE06": 1.58, "HSE06": 1.578}, {"member": "Hf0.5Zr0.5O2", "note": "A film that we count as having left this phase is 0.04 J/m² lower in r²SCAN+rVV10. It lies on another cut of the crystal than the one that breaks the fewest bonds, on which it ended higher or left its phase. Like films may lie on either cut, and a difference between them can be mainly due to that.", "r²SCAN+rVV10": 2.041, "r²SCAN": 1.771, "PBEsol": 1.678, "LDA": 1.965, "one-shot HSE06": 1.653, "HSE06": 1.647}], "agreement": {"margin": 0.02, "all methods": {"on_each_member's_sign": {"agree": 3, "disagree": 0}, "on_each_pair's_order": {"agree": 3, "disagree": 0}}, "r²SCAN against r²SCAN+rVV10": {"on_each_member's_sign": {"agree": 3, "disagree": 0}, "on_each_pair's_order": {"agree": 3, "disagree": 0}, "mean_difference": -0.27, "mean_absolute_difference_as_percent_of_the_mean_size": 13.3, "mean_absolute_difference_in_changes_between_members_as_percent_of_their_mean_size": 11.6}, "PBEsol against r²SCAN+rVV10": {"on_each_member's_sign": {"agree": 3, "disagree": 0}, "on_each_pair's_order": {"agree": 3, "disagree": 0}, "mean_difference": -0.362, "mean_absolute_difference_as_percent_of_the_mean_size": 17.8, "mean_absolute_difference_in_changes_between_members_as_percent_of_their_mean_size": 30.0}, "LDA against r²SCAN+rVV10": {"on_each_member's_sign": {"agree": 3, "disagree": 0}, "on_each_pair's_order": {"agree": 3, "disagree": 0}, "mean_difference": -0.077, "mean_absolute_difference_as_percent_of_the_mean_size": 3.8, "mean_absolute_difference_in_changes_between_members_as_percent_of_their_mean_size": 28.5}, "one-shot HSE06 against r²SCAN+rVV10": {"on_each_member's_sign": {"agree": 3, "disagree": 0}, "on_each_pair's_order": {"agree": 3, "disagree": 0}, "mean_difference": -0.389, "mean_absolute_difference_as_percent_of_the_mean_size": 19.1, "mean_absolute_difference_in_changes_between_members_as_percent_of_their_mean_size": 37.2}, "HSE06 against r²SCAN+rVV10": {"on_each_member's_sign": {"agree": 3, "disagree": 0}, "on_each_pair's_order": {"agree": 3, "disagree": 0}, "mean_difference": -0.394, "mean_absolute_difference_as_percent_of_the_mean_size": 19.3, "mean_absolute_difference_in_changes_between_members_as_percent_of_their_mean_size": 39.6}}}, {"quantity": "the film's energy over the compound's usual crystal, in meV per cation", "methods_and_checks": ["Single points, in VASP unless another code is named, on r²SCAN+rVV10 structures that the learned potential PET-MAD searched, at 0 K with static nuclei. One-shot HSE06 is HSE06's energy and levels on r²SCAN+rVV10's orbitals, without self-consistency. r²SCAN+rVV10's bare surface energies, as means over Wulff shapes, against 17 measured on oxides, nearly all by calorimetry on powders: 28% off on average (our mark is 25%), and 7 are too large in size; the changes between them are 79% off (mark 50%), and 37 of 49 go the right way. This missed our marks. The measurements disagree too: monoclinic ZrO2 has 3.45 J/m² by its heat of solution (Radha et al., 2009), and 1.93 by that of adsorbing water (Drazin and Castro, 2015). r²SCAN+rVV10's shifts of the outer atoms, against 18 from diffraction on TiO2, Al2O3, MgO and ZnO: 64% off on average (our mark is 40%), and 12 are too large in size; 16 of 18 have the right sign. This missed our marks. A search with twice the effort, from another seed, found a lower form, by over 0.02 J/m², in 0 of 40 bare films that keep their phase. The largest gain was 0.00 J/m², or 0% of their mean surface energy. The records give the forms so found, but a film with no such start may have missed as much."], "members": [{"member": "HfO2", "note": "A film that we count as having left this phase is 0.05 J/m² lower in r²SCAN+rVV10. It lies on another cut of the crystal than the one that breaks the fewest bonds, on which it ended higher or left its phase. Like films may lie on either cut, and a difference between them can be mainly due to that.", "r²SCAN+rVV10": 709.1, "r²SCAN": 665.5, "PBEsol": 615.4, "LDA": 637.9, "one-shot HSE06": 629.2, "HSE06": 627.5}, {"member": "ZrO2", "note": "A film that we count as having left this phase is 0.06 J/m² lower in r²SCAN+rVV10. It lies on another cut of the crystal than the one that breaks the fewest bonds, on which it ended higher or left its phase. Like films may lie on either cut, and a difference between them can be mainly due to that.", "r²SCAN+rVV10": 644.6, "r²SCAN": 603.1, "PBEsol": 555.1, "LDA": 583.1, "one-shot HSE06": 574.9, "HSE06": 574.8}, {"member": "Hf0.5Zr0.5O2", "note": "A film that we count as having left this phase is 0.04 J/m² lower in r²SCAN+rVV10. It lies on another cut of the crystal than the one that breaks the fewest bonds, on which it ended higher or left its phase. Like films may lie on either cut, and a difference between them can be mainly due to that.", "r²SCAN+rVV10": 678.7, "r²SCAN": 635.9, "PBEsol": 586.1, "LDA": 612.2, "one-shot HSE06": 602.9, "HSE06": 601.6}], "agreement": {"margin": 3.0, "all methods": {"on_each_member's_sign": {"agree": 3, "disagree": 0}, "on_each_pair's_order": {"agree": 3, "disagree": 0}}, "r²SCAN against r²SCAN+rVV10": {"on_each_member's_sign": {"agree": 3, "disagree": 0}, "on_each_pair's_order": {"agree": 3, "disagree": 0}, "mean_difference": -42.6, "mean_absolute_difference_as_percent_of_the_mean_size": 6.3, "mean_absolute_difference_in_changes_between_members_as_percent_of_their_mean_size": 3.3}, "PBEsol against r²SCAN+rVV10": {"on_each_member's_sign": {"agree": 3, "disagree": 0}, "on_each_pair's_order": {"agree": 3, "disagree": 0}, "mean_difference": -91.9, "mean_absolute_difference_as_percent_of_the_mean_size": 13.6, "mean_absolute_difference_in_changes_between_members_as_percent_of_their_mean_size": 6.5}, "LDA against r²SCAN+rVV10": {"on_each_member's_sign": {"agree": 3, "disagree": 0}, "on_each_pair's_order": {"agree": 3, "disagree": 0}, "mean_difference": -66.4, "mean_absolute_difference_as_percent_of_the_mean_size": 9.8, "mean_absolute_difference_in_changes_between_members_as_percent_of_their_mean_size": 15.0}, "one-shot HSE06 against r²SCAN+rVV10": {"on_each_member's_sign": {"agree": 3, "disagree": 0}, "on_each_pair's_order": {"agree": 3, "disagree": 0}, "mean_difference": -75.1, "mean_absolute_difference_as_percent_of_the_mean_size": 11.1, "mean_absolute_difference_in_changes_between_members_as_percent_of_their_mean_size": 15.8}, "HSE06 against r²SCAN+rVV10": {"on_each_member's_sign": {"agree": 3, "disagree": 0}, "on_each_pair's_order": {"agree": 3, "disagree": 0}, "mean_difference": -76.2, "mean_absolute_difference_as_percent_of_the_mean_size": 11.2, "mean_absolute_difference_in_changes_between_members_as_percent_of_their_mean_size": 18.3}}}, {"quantity": "the film's gap, in eV", "methods_and_checks": ["Single points, in VASP unless another code is named, on r²SCAN+rVV10 structures that the learned potential PET-MAD searched, at 0 K with static nuclei. One-shot HSE06 is HSE06's energy and levels on r²SCAN+rVV10's orbitals, without self-consistency. The crystals' ionisation energies in HSE06, one-shot or self-consistent, against 9 from photoemission on oxides and GaN: 7% off on average (our mark is 10%), and 3 are too large in size; the changes between them are 71% off (mark 50%), and 24 of 27 go the right way. This missed our marks. A search with twice the effort, from another seed, found a lower form, by over 0.02 J/m², in 0 of 40 bare films that keep their phase. The largest gain was 0.00 J/m², or 0% of their mean surface energy. The records give the forms so found, but a film with no such start may have missed as much. One-shot gaps are wider than self-consistent ones by 10% in TiO2, 32% in CeO2, and within 5% of them in our other compounds that had both."], "members": [{"member": "HfO2", "note": "A film that we count as having left this phase is 0.05 J/m² lower in r²SCAN+rVV10. It lies on another cut of the crystal than the one that breaks the fewest bonds, on which it ended higher or left its phase. Like films may lie on either cut, and a difference between them can be mainly due to that.", "r²SCAN+rVV10": 3.86, "one-shot HSE06": 4.89, "HSE06": 4.77}, {"member": "ZrO2", "note": "A film that we count as having left this phase is 0.06 J/m² lower in r²SCAN+rVV10. It lies on another cut of the crystal than the one that breaks the fewest bonds, on which it ended higher or left its phase. Like films may lie on either cut, and a difference between them can be mainly due to that.", "r²SCAN+rVV10": 3.68, "one-shot HSE06": 4.91, "HSE06": 4.8}, {"member": "Hf0.5Zr0.5O2", "note": "A film that we count as having left this phase is 0.04 J/m² lower in r²SCAN+rVV10. It lies on another cut of the crystal than the one that breaks the fewest bonds, on which it ended higher or left its phase. Like films may lie on either cut, and a difference between them can be mainly due to that.", "r²SCAN+rVV10": 3.7, "one-shot HSE06": 4.96, "HSE06": 4.83}], "agreement": {"margin": 0.05, "all methods": {"on_each_member's_sign": {"agree": 3, "disagree": 0}, "on_each_pair's_order": {"agree": 0, "disagree": 1, "too_close_to_tell": 2}}, "one-shot HSE06 against r²SCAN+rVV10": {"on_each_member's_sign": {"agree": 3, "disagree": 0}, "on_each_pair's_order": {"agree": 0, "disagree": 1, "too_close_to_tell": 2}, "mean_difference": 1.17, "mean_absolute_difference_as_percent_of_the_mean_size": 31.3, "mean_absolute_difference_in_changes_between_members_as_percent_of_their_mean_size": 127.8}, "HSE06 against r²SCAN+rVV10": {"on_each_member's_sign": {"agree": 3, "disagree": 0}, "on_each_pair's_order": {"agree": 0, "disagree": 1, "too_close_to_tell": 2}, "mean_difference": 1.05, "mean_absolute_difference_as_percent_of_the_mean_size": 28.1, "mean_absolute_difference_in_changes_between_members_as_percent_of_their_mean_size": 122.2}}}, {"quantity": "the crystal's ionisation energy through the film's faces, as their mean, in eV", "methods_and_checks": ["Single points, in VASP unless another code is named, on r²SCAN+rVV10 structures that the learned potential PET-MAD searched, at 0 K with static nuclei. One-shot HSE06 is HSE06's energy and levels on r²SCAN+rVV10's orbitals, without self-consistency. The crystals' ionisation energies in HSE06, one-shot or self-consistent, against 9 from photoemission on oxides and GaN: 7% off on average (our mark is 10%), and 3 are too large in size; the changes between them are 71% off (mark 50%), and 24 of 27 go the right way. This missed our marks. A search with twice the effort, from another seed, found a lower form, by over 0.02 J/m², in 0 of 40 bare films that keep their phase. The largest gain was 0.00 J/m², or 0% of their mean surface energy. The records give the forms so found, but a film with no such start may have missed as much. One-shot gaps are wider than self-consistent ones by 10% in TiO2, 32% in CeO2, and within 5% of them in our other compounds that had both."], "members": [{"member": "HfO2", "note": "A film that we count as having left this phase is 0.05 J/m² lower in r²SCAN+rVV10. It lies on another cut of the crystal than the one that breaks the fewest bonds, on which it ended higher or left its phase. Like films may lie on either cut, and a difference between them can be mainly due to that.", "r²SCAN+rVV10": 6.54, "one-shot HSE06": 7.29, "HSE06": 7.23}, {"member": "ZrO2", "note": "A film that we count as having left this phase is 0.06 J/m² lower in r²SCAN+rVV10. It lies on another cut of the crystal than the one that breaks the fewest bonds, on which it ended higher or left its phase. Like films may lie on either cut, and a difference between them can be mainly due to that.", "r²SCAN+rVV10": 6.43, "one-shot HSE06": 7.18, "HSE06": 7.11}, {"member": "Hf0.5Zr0.5O2", "note": "A film that we count as having left this phase is 0.04 J/m² lower in r²SCAN+rVV10. It lies on another cut of the crystal than the one that breaks the fewest bonds, on which it ended higher or left its phase. Like films may lie on either cut, and a difference between them can be mainly due to that.", "r²SCAN+rVV10": 6.47, "one-shot HSE06": 7.23, "HSE06": 7.16}], "agreement": {"margin": 0.05, "all methods": {"on_each_member's_sign": {"agree": 3, "disagree": 0}, "on_each_pair's_order": {"agree": 2, "disagree": 0, "too_close_to_tell": 1}}, "one-shot HSE06 against r²SCAN+rVV10": {"on_each_member's_sign": {"agree": 3, "disagree": 0}, "on_each_pair's_order": {"agree": 2, "disagree": 0, "too_close_to_tell": 1}, "mean_difference": 0.753, "mean_absolute_difference_as_percent_of_the_mean_size": 11.6, "mean_absolute_difference_in_changes_between_members_as_percent_of_their_mean_size": 9.1}, "HSE06 against r²SCAN+rVV10": {"on_each_member's_sign": {"agree": 3, "disagree": 0}, "on_each_pair's_order": {"agree": 2, "disagree": 0, "too_close_to_tell": 1}, "mean_difference": 0.687, "mean_absolute_difference_as_percent_of_the_mean_size": 10.6, "mean_absolute_difference_in_changes_between_members_as_percent_of_their_mean_size": 9.1}}}, {"quantity": "the mean surface stress, in N/m", "methods_and_checks": ["Single points, in VASP unless another code is named, on r²SCAN+rVV10 structures that the learned potential PET-MAD searched, at 0 K with static nuclei. One-shot HSE06 is HSE06's energy and levels on r²SCAN+rVV10's orbitals, without self-consistency. It hasn't been checked against measurements. A search with twice the effort, from another seed, found a lower form, by over 0.02 J/m², in 0 of 40 bare films that keep their phase. The largest gain was 0.00 J/m², or 0% of their mean surface energy. The records give the forms so found, but a film with no such start may have missed as much."], "members": [{"member": "HfO2", "note": "A film that we count as having left this phase is 0.05 J/m² lower in r²SCAN+rVV10. It lies on another cut of the crystal than the one that breaks the fewest bonds, on which it ended higher or left its phase. Like films may lie on either cut, and a difference between them can be mainly due to that.", "r²SCAN+rVV10": 4.67}, {"member": "ZrO2", "note": "A film that we count as having left this phase is 0.06 J/m² lower in r²SCAN+rVV10. It lies on another cut of the crystal than the one that breaks the fewest bonds, on which it ended higher or left its phase. Like films may lie on either cut, and a difference between them can be mainly due to that.", "r²SCAN+rVV10": 4.29}, {"member": "Hf0.5Zr0.5O2", "note": "A film that we count as having left this phase is 0.04 J/m² lower in r²SCAN+rVV10. It lies on another cut of the crystal than the one that breaks the fewest bonds, on which it ended higher or left its phase. Like films may lie on either cut, and a difference between them can be mainly due to that.", "r²SCAN+rVV10": 4.71}]}, {"quantity": "the polar shift in the film's middle, as a percentage of the crystal's", "methods_and_checks": ["Single points, in VASP unless another code is named, on r²SCAN+rVV10 structures that the learned potential PET-MAD searched, at 0 K with static nuclei. One-shot HSE06 is HSE06's energy and levels on r²SCAN+rVV10's orbitals, without self-consistency. It hasn't been checked against measurements. A search with twice the effort, from another seed, found a lower form, by over 0.02 J/m², in 0 of 40 bare films that keep their phase. The largest gain was 0.00 J/m², or 0% of their mean surface energy. The records give the forms so found, but a film with no such start may have missed as much."], "members": [{"member": "HfO2", "note": "A film that we count as having left this phase is 0.05 J/m² lower in r²SCAN+rVV10. It lies on another cut of the crystal than the one that breaks the fewest bonds, on which it ended higher or left its phase. Like films may lie on either cut, and a difference between them can be mainly due to that.", "r²SCAN+rVV10": 101.0}, {"member": "ZrO2", "note": "A film that we count as having left this phase is 0.06 J/m² lower in r²SCAN+rVV10. It lies on another cut of the crystal than the one that breaks the fewest bonds, on which it ended higher or left its phase. Like films may lie on either cut, and a difference between them can be mainly due to that.", "r²SCAN+rVV10": 102.0}, {"member": "Hf0.5Zr0.5O2", "note": "A film that we count as having left this phase is 0.04 J/m² lower in r²SCAN+rVV10. It lies on another cut of the crystal than the one that breaks the fewest bonds, on which it ended higher or left its phase. Like films may lie on either cut, and a difference between them can be mainly due to that.", "r²SCAN+rVV10": 102.0}]}]}